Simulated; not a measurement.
{"what": "The passage of one H₂ molecule from the gas through monolayer 1H-MoS₂ with one S vacancy in the upper face.", "series": ["Gases through monolayer 1H-MoS₂ with one S vacancy in the upper face (the gas changes)", "H₂ through openings in monolayer 1H-MoS₂ (the opening changes)", "H₂ through sheets with one chalcogen vacancy in the upper face (the sheet changes)"], "method": "Plane-wave PAW DFT in VASP 6.6.1, with Gaussian smearing of 0.01 eV, and a correction of the energy for the cell's dipole. Structures, and every value that names no other method, are from r²SCAN+rVV10 on Γ alone, at its own lattice constant. Structures, paths and vibrations are on quicker settings (450 eV, coarser grids and softer datasets), and the values under energies are single points at 500 eV. At each minimum and top the next lower total moment was tried too. So was the next higher, if the free guest and the empty sheet have that much, if moments were opposed, or if the gap for turning a spin was under 1.2 eV. Where a low-lying state had two or more unpaired electrons on separate atoms, one start with those opposed was tried as well. The values of HSE06+D3(BJ), rev-vdW-DF2, RPBE+D3(0) are single points at those structures, from r²SCAN+rVV10's lowest spin state and any of another total within 0.4 eV, and not their own minima or saddles. D3 is added by the library dftd3, with no three-body term. Each value under energies includes the change that r²SCAN+rVV10 gave on a shifted 2×2 k-mesh. The periodic cell is neutral, with one guest, and the sheet free-standing, with no substrate or field. Spin is collinear, with no spin–orbit coupling. Energies are static, with no zero-point or thermal terms, except where they say so.", "search": "The learned potential PET-MAD-S 1.6 proposed the structures. It relaxed the gas from 36 random places and turns within the sheet, each at a fixed height and within 2.0 Å of the defect's middle, and from ten above it. From 1 of the lowest of those in which the gas and the sheet stayed whole, it pulled the gas out to both sides, which gave no whole way through. For its well, r²SCAN+rVV10 also relaxed the gas from just over that middle, in two turns. Minima were relaxed in r²SCAN+rVV10 with every atom free and the cell fixed. No way was tried on which the gas comes out in pieces or changes atoms with the sheet, and reactions weren't searched for, so a lower route or minimum may exist.", "lab_check": "This kind missed four of its five marks against measurements, in r²SCAN+rVV10, one of them only for want of two rates. The barriers out of bilayer silica's cage for Ar, Kr and Xe are 1% under, 11% over and 22% over those that we infer from release temperatures on Ru (Zhong et al., Adv. Funct. Mater. 29, 1806583), so their rise from Ar to Xe is 57% too steep. Ten wells on graphene are 19% deeper in all than values scaled from graphite's, and neon's twice as deep. Three wells' heights are within 4%. Of twelve measured limits on rates through perfect sheets, ten are met, and for two we have no rate. We found no measured barrier for a known vacancy, boundary or hole, so those are unchecked.", "known_errors": "The search can miss a lower path or minimum. Eight random cases were searched again, harder and from another seed: seven gave the same within 2 meV, and one a top 16% higher. In cells 1.8 times as large, three cases on graphene and h-BN had tops and wells within 7%. The other functionals are at the main one's lattice constant, so part of their spread is strain. In graphene and h-BN, RPBE gains about 0.8 eV for each Å by which the sheet's bonds lengthen in all, which can be most of a low barrier, and rev-vdW-DF2 a third of that. On the chalcogenides that turns the relaxations' noise into up to 0.01 eV, or all of helium's well. ", "definitions": "Energies count from the free, relaxed gas and the empty sheet, unless they say otherwise. The path runs from above the sheet to below it. A height is that of the gas's centre of mass over the sheet's middle plane, as that lies about the opening. A well is a minimum in which the gas is whole, and none of its atoms lies within 1.2 times their covalent radii's sum of one of the sheet's. A minimum that fails that test counts as bonded, but for a noble gas's. The energy that is simply called the well's is that of the lowest before the path's first hump, or where the faces are alike, of any deeper one after its last, whose mirror image would come first. One within the opening is any between the first and last humps, and can lie outside the sheet. The contacts are the shortest, and the tightest for the atoms' covalent radii, and needn't be whole shells. An element's widening is the mean move, away from the gas and within the sheet's plane, of its atom that is nearest to the gas and any up to 0.3 Å further. A tilt is the angle of the molecule's axis from the upward normal.", "empty_sheet": {"cell": "Mo27S53", "lattice_constant_A": 3.176, "faces_are_alike": false, "widest_straight_channel_radius_to_the_nuclei_A": 1.77, "cell_moment_muB": 0, "gap_between_the_cells_levels_at_Γ_eV": {"r²SCAN+rVV10": 1.26, "HSE06+D3(BJ)": 1.72}, "about": "It was relaxed from the lowest form that an earlier search, in our DFT code, had found from starts near the plain cut. One whose atoms have hopped to other sites could be lower.", "largest_move_as_the_opening_relaxed_A": 0.1}, "free_gas": {"bonds_A": ["H–H 0.742"], "moment_muB": 0}, "outcome": "There is no barrier to give, as the learned potential found no way on which the gas came through whole and left the sheet's atoms in their places. DFT didn't test that. The search met a minimum in which the gas has broken, 0.26 eV under the free gas in r²SCAN+rVV10, which includes any change in the sheet's own form. The barrier to that wasn't calculated.", "energies": {"well_over_the_free_gas_eV": {"r²SCAN+rVV10": -0.066, "HSE06+D3(BJ)": -0.109, "rev-vdW-DF2": -0.07, "RPBE+D3(0)": -0.086}, "bonded_minimum_over_the_free_gas_eV": {"r²SCAN+rVV10": -0.262, "HSE06+D3(BJ)": -0.515, "rev-vdW-DF2": -0.216, "RPBE+D3(0)": -0.165}}, "agreement": {"well_over_the_free_gas": "The 4 functionals span 0.043 eV (65% of r²SCAN+rVV10's value), and agree on the sign."}, "well": {"height_A": 3.81, "from_the_axis_A": 0.02, "tilt_degrees": 24, "own_bonds_A": ["H–H 0.744"], "closest_contacts_A": ["H to Mo 3.83", "H to Mo 3.92", "H to Mo 3.93", "H to S 3.49", "H to S 3.50", "H to S 3.59"], "bader_charge_e": -0.01, "largest_move_of_a_sheet_atom_A": 0.0, "cell_moment_muB": 0, "gap_between_the_cells_levels_at_Γ_eV": {"r²SCAN+rVV10": 1.25, "HSE06+D3(BJ)": 1.72}}, "bonded_minimum": {"height_A": 1.11, "from_the_axis_A": 0.18, "tilt_degrees": 90, "own_bonds_A": ["H–H 1.665"], "closest_contacts_A": ["H to Mo 1.76", "H to Mo 1.77", "H to Mo 2.03", "H to Mo 2.06"], "bader_charge_e": -0.57, "largest_move_of_a_sheet_atom_A": 0.15, "cell_moment_muB": 0, "gap_between_the_cells_levels_at_Γ_eV": {"r²SCAN+rVV10": 1.19, "HSE06+D3(BJ)": 1.6}}, "structures": {"about": "Cartesian positions in Å, from r²SCAN+rVV10, of the guest and then of 24 of the sheet's atoms about its way.", "cell": [[14.29, 8.25, 0.0], [-14.29, 8.25, 0.0], [0.0, 0.0, 17.0]], "empty": ["Mo 3.14 -1.81 -0.03", "Mo 1.53 0.89 -0.08", "S 3.08 0.00 1.52", "S 3.17 0.02 -1.60", "Mo 4.74 0.92 0.00", "Mo -1.53 0.89 -0.08", "S 0.00 0.00 -1.66", "Mo -3.17 3.65 0.00", "S -1.54 2.67 1.52", "S -1.60 2.73 -1.60", "Mo 0.00 3.63 -0.03", "S 1.54 2.67 1.52", "S 1.60 2.73 -1.60", "Mo -1.58 -4.57 0.00", "Mo -3.14 -1.81 -0.03", "S -1.54 -2.67 1.52", "S -1.56 -2.75 -1.60", "Mo 1.58 -4.57 0.00", "Mo 0.00 -1.77 -0.08", "S 1.54 -2.67 1.52", "S 1.56 -2.75 -1.60", "Mo -4.74 0.92 0.00", "S -3.08 0.00 1.52", "S -3.17 0.02 -1.60"], "well": ["H -0.14 -0.10 4.06", "H 0.11 0.08 3.38", "Mo 3.14 -1.81 -0.04", "Mo 1.53 0.89 -0.08", "S 3.08 0.00 1.52", "S 3.17 0.02 -1.60", "Mo 4.74 0.92 0.00", "Mo -1.54 0.89 -0.08", "S 0.00 0.00 -1.66", "Mo -3.17 3.65 0.00", "S -1.54 2.67 1.52", "S -1.60 2.73 -1.60", "Mo 0.00 3.63 -0.04", "S 1.54 2.67 1.52", "S 1.60 2.73 -1.60", "Mo -1.58 -4.57 0.00", "Mo -3.14 -1.81 -0.03", "S -1.54 -2.67 1.52", "S -1.57 -2.75 -1.60", "Mo 1.58 -4.57 0.00", "Mo 0.00 -1.77 -0.08", "S 1.54 -2.67 1.52", "S 1.56 -2.75 -1.60", "Mo -4.74 0.92 0.00", "S -3.08 0.00 1.52", "S -3.17 0.02 -1.60"], "bonded_minimum": ["H -0.83 -0.17 1.07", "H 0.83 -0.19 1.07", "Mo 3.20 -1.82 -0.03", "Mo 1.68 0.85 -0.08", "S 3.21 -0.01 1.54", "S 3.24 -0.01 -1.63", "Mo 4.79 0.91 -0.02", "Mo -1.68 0.86 -0.09", "S 0.00 0.00 -1.59", "Mo -3.17 3.65 -0.01", "S -1.59 2.65 1.52", "S -1.59 2.76 -1.59", "Mo 0.00 3.62 0.00", "S 1.58 2.65 1.52", "S 1.59 2.75 -1.59", "Mo -1.58 -4.55 0.04", "Mo -3.20 -1.81 -0.03", "S -1.59 -2.67 1.56", "S -1.55 -2.72 -1.53", "Mo 1.58 -4.55 0.04", "Mo 0.00 -1.73 0.03", "S 1.59 -2.67 1.57", "S 1.55 -2.73 -1.53", "Mo -4.79 0.91 -0.03", "S -3.21 0.00 1.53", "S -3.24 -0.01 -1.63"]}, "run_times": ["r²SCAN+rVV10 relaxations of the perfect sheet's unit in VASP, at eight lattice constants (3 atoms): 1,317 s on 8 vCPUs (AMD EPYC).", "r²SCAN+rVV10 relaxation in VASP, with any trials of other spin states, 6 runs (80 to 82 atoms): 375 to 9,760 s each on 32 vCPUs (AMD EPYC, Intel Xeon).", "r²SCAN+rVV10 relaxation in VASP, with any trials of other spin states (2 atoms): 126 s on 8 vCPUs (AMD EPYC).", "a search for resting places and paths, by the learned potential PET-MAD-S 1.6 (82 atoms): 556 s on 8 vCPUs (AMD EPYC).", "single points in VASP, with any trials of other spin states, by r²SCAN+rVV10, rev-vdW-DF2, RPBE+D3(0), 3 runs (80 to 82 atoms): 4,031 to 4,912 s each on 16 vCPUs (AMD EPYC).", "single points in VASP, with any trials of other spin states, by r²SCAN+rVV10, HSE06+D3(BJ), 3 runs (80 to 82 atoms): 1,929 to 2,617 s each on 32 vCPUs (AMD EPYC, Intel Xeon).", "the guest's vibrations by finite differences, in r²SCAN+rVV10, in VASP (2 atoms): 444 s on 8 vCPUs (Intel Xeon).", "single points in VASP, with any trials of other spin states, by r²SCAN+rVV10, rev-vdW-DF2, RPBE+D3(0) (2 atoms): 222 s on 8 vCPUs (AMD EPYC).", "single points in VASP, with any trials of other spin states, by r²SCAN+rVV10, HSE06+D3(BJ) (2 atoms): 171 s on 8 vCPUs (AMD EPYC).", "single points in VASP, with any trials of other spin states, by r²SCAN+rVV10 (2 atoms): 59 s on 8 vCPUs (Intel Xeon)."]}